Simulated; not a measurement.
{"conductor": "Mo3Al (A15)", "space_group": "Pm-3n (223)", "shape": "a free-standing wire along [111]", "atoms_in_the_bare_cut's_repeat": "Al4Mo12", "nominal_diameter_nm_at_r²SCAN's_lattice": 0.6, "series": ["The wires of Mo3Al (A15) along [111]"], "about": "The ballistic conductance counts the channels that are open along the current, with the atoms at rest. It's the most that this perfect periodic structure could pass, with ideal contacts, and isn't a resistivity: a real line conducts far less once it's longer than a mean free path, and roughness can scatter its surface's states most.", "method": "Plane-wave PAW DFT in VASP, in r²SCAN, PBEsol, RPBE and PBEsol+SOC, at 450 eV, with the datasets Al and Mo_pv, about 11 Å of vacuum and no dipole correction. The structure is r²SCAN's, and in PBEsol and RPBE it's scaled evenly to that method's own bulk volume, without being relaxed again. PBEsol+SOC adds spin–orbit coupling to PBEsol's converged potential from a run with no spin, without further self-consistency. The self-consistent run, which gives the work function, has a Gaussian smearing of 0.06 eV, and k-points that span 60 Å or more. In its fixed potential we took the bands and their slopes at 24 k-points in r²SCAN, on a mesh that is 3 times as fine near the Fermi level. Our own script then continued each level linearly across its cell of that mesh, found the chemical potential at 300 K, and averaged the number of open channels over the electrons' energies. The bulk's values are calculated likewise, along the same direction. The nominal diameter and cross-section are those of a cylinder that holds the conductor's atoms at the bulk's mean volume for an atom. The excess energy is at 0 K, over as much of the bulk crystal as its atoms make. 1 fΩ m² is 10⁻¹⁵ Ω m², and one quantum is 77.5 µS.", "structure_found_by": "Of the round cuts of about this diameter through the crystal, we took the one that breaks the fewest bonds for its girth and keeps near the formula, by a count of bonds and not by DFT. It keeps r²SCAN's bulk lattice along its axis, in the shortest repeat. PBEsol relaxed all its atoms, both as cut and from a shaken start with no symmetry. The shaken one ended no lower, to within 6 meV, so r²SCAN then relaxed the other. Longer repeats and other packings weren't searched, so it needn't be the lowest form, and a real wire might reconstruct or break up. r²SCAN's relaxation has 0.1 eV of smearing, and k-points that span 80 Å or more. With those it also tried a start with parallel moments and one with mixed signs. The cell is 0.024 eV lower with moments, so it was relaxed again with them, and the other methods start from those. Each method's final run also started from larger moments, whose state is taken, with no further relaxation, if it's over 3 meV lower. r²SCAN was also searched again with its final run's settings, from parallel and mixed moments, and the lowest settled state is taken if it's over 3 meV lower, in that method alone and with no further relaxation. Another magnetic order may be lower still.", "tests": "Our sums gave free electrons' exact conductance within 1% in one, two and three dimensions, but they can miscount at a node or a small gap, usually upwards, unless the mesh there is very fine. Several metals' bulk conductances are within about 1% of those that a second code, our DFT code, gave by another method, and CoSi's and CuAl2's within 3%. A finer mesh moved most tested bulks' by at most about 1%. In six wires, of Cu, Ru, Mo, NiAl, CoSi and NbAs, a cutoff of 600 eV, 5 Å more vacuum or denser k-points in the self-consistent run moved r²SCAN's conductance by at most 1.3%, its excess energy by 0.2% and its work function by 0.09 eV (2%). Two other settings matter more. ", "lab_check": "The conductance hasn't been checked against measurements. The work functions missed our check, on 24 clean faces of ten elements, in films of 1.5 nm or more, against Derry, Kern and Worth's recommended values (as arXiv:1902.07811 quotes them). On average r²SCAN's were 0.28 eV (5.9%) off, PBEsol's 0.20 eV (4.2%) and RPBE's 0.41 eV (8.7%), mostly too low, where our mark was 5%. Their changes between faces were 38 to 43% off, against a mark of 35%, though about 89% had the right sign.", "doubts": ["Some of these results are doubtful; see the notes after them."], "results": {"r²SCAN": {"ballistic_conductance_along": {"[111]": {"in_quanta_of_2e2_over_h": 0.953, "per_area_of_the_cross_section_per_fOhm_m2": 0.261, "the_bulk's_per_fOhm_m2": 0.512, "over_the_bulk's": 0.509, "quanta_with_the_chemical_potential_shifted_by_eV": {"-0.2": 1.36, "-0.1": 0.581, "+0.1": 0.653, "+0.2": 0.802}, "percent_in_the_up_spin": 51, "conductivity_over_the_bulk's_if_all_states_had_one_lifetime": 0.228}}, "density_of_states_at_the_chemical_potential_per_eV_and_atom_of_the_conductor": 0.418, "the_bulk's_density_of_states": 0.425, "work_function_eV": 3.85, "excess_energy_eV_per_atom": 1.955, "excess_energy_per_nominal_surface_J_m2": 3.1, "moments_in_the_atoms'_spheres_muB": {"least": -0.06, "most": 0.41, "sum": 0.66}}, "PBEsol": {"lengths_scaled_by": 0.9939, "ballistic_conductance_along": {"[111]": {"in_quanta_of_2e2_over_h": 0.869, "per_area_of_the_cross_section_per_fOhm_m2": 0.241, "the_bulk's_per_fOhm_m2": 0.497, "over_the_bulk's": 0.485, "quanta_with_the_chemical_potential_shifted_by_eV": {"-0.2": 0.946, "-0.1": 0.958, "+0.1": 0.792, "+0.2": 1.04}, "percent_in_the_up_spin": 54, "conductivity_over_the_bulk's_if_all_states_had_one_lifetime": 0.123}}, "density_of_states_at_the_chemical_potential_per_eV_and_atom_of_the_conductor": 0.837, "the_bulk's_density_of_states": 0.406, "work_function_eV": 3.89, "excess_energy_eV_per_atom": 2.005, "excess_energy_per_nominal_surface_J_m2": 3.22, "moments_in_the_atoms'_spheres_muB": {"least": 0.0, "most": 0.07, "sum": 0.29}}, "RPBE": {"lengths_scaled_by": 1.0081, "ballistic_conductance_along": {"[111]": {"in_quanta_of_2e2_over_h": 0.918, "per_area_of_the_cross_section_per_fOhm_m2": 0.247, "the_bulk's_per_fOhm_m2": 0.502, "over_the_bulk's": 0.492, "quanta_with_the_chemical_potential_shifted_by_eV": {"-0.2": 1.04, "-0.1": 0.878, "+0.1": 0.597, "+0.2": 1.07}, "percent_in_the_up_spin": 51, "conductivity_over_the_bulk's_if_all_states_had_one_lifetime": 0.166}}, "density_of_states_at_the_chemical_potential_per_eV_and_atom_of_the_conductor": 0.665, "the_bulk's_density_of_states": 0.461, "work_function_eV": 3.72, "excess_energy_eV_per_atom": 1.709, "excess_energy_per_nominal_surface_J_m2": 2.67, "moments_in_the_atoms'_spheres_muB": {"least": 0.0, "most": 0.12, "sum": 0.47}}, "PBEsol+SOC": {"lengths_scaled_by": 0.9939, "ballistic_conductance_along": {"[111]": {"in_quanta_of_2e2_over_h": 0.827, "per_area_of_the_cross_section_per_fOhm_m2": 0.229, "the_bulk's_per_fOhm_m2": 0.494, "over_the_bulk's": 0.465, "quanta_with_the_chemical_potential_shifted_by_eV": {"-0.2": 0.867, "-0.1": 0.968, "+0.1": 0.949, "+0.2": 1.09}, "conductivity_over_the_bulk's_if_all_states_had_one_lifetime": 0.0924}}, "density_of_states_at_the_chemical_potential_per_eV_and_atom_of_the_conductor": 0.966, "the_bulk's_density_of_states": 0.406}}, "agreement_on_the_conductance_per_area": {"[111]": {"range_across_methods_as_percent_of_their_mean": 13, "it_is": "below the bulk's in every method"}}, "inside_the_wire": {"about": "In r²SCAN. The shares of the conductance along [111] weigh each state by its projections on the atoms' spheres, which favour d orbitals.", "a_bond_joins_atoms_of_the_ideal_cut_within_A": 3.32, "percent_of_the_bulk's_bonds_lost": 47, "mean_change_in_a_bond's_length_percent": -3.7, "widest_distance_across_between_nuclei_A": 5.0, "percent_of_atoms_that_lost_a_bond": 100, "percent_of_the_conductance_on_those": 100}, "structure_in_r²SCAN": {"repeat_A": [[8.5738, 0.0, 0.0]], "currents'_directions": {"[111]": [1.0, 0.0, 0.0]}, "atoms_A": [["Mo", 3.484, 5.001, 7.126], ["Mo", 6.519, 4.472, 8.043], ["Mo", 7.953, 3.192, 6.282], ["Mo", 2.05, 2.836, 6.898], ["Mo", 0.714, 5.219, 7.863], ["Al", 5.641, 4.838, 5.391], ["Al", 1.278, 5.061, 5.35], ["Mo", 5.001, 2.532, 6.312], ["Al", 4.362, 2.888, 8.77], ["Al", 0.151, 2.964, 8.982], ["Mo", 7.575, 6.088, 6.472], ["Mo", 2.428, 4.449, 9.311], ["Mo", 5.088, 6.792, 7.437], ["Mo", 3.252, 3.44, 4.933], ["Mo", 4.915, 5.636, 9.438], ["Mo", 6.75, 1.792, 7.788]], "their_moments_muB": [0.01, 0.01, 0.0, 0.0, 0.02, 0.01, 0.0, 0.42, 0.01, 0.0, -0.07, -0.07, 0.17, -0.06, 0.17, -0.06]}, "notes_on_the_results": {"doubts": ["It has moments in r²SCAN, unlike the bulk in these runs. r²SCAN tends to overestimate a metal's moments, so they may be too large or spurious.", "The methods differ by over half on the largest moment, which is part of their spread.", "Its moments gain only 24 meV, on few k-points, and weren't checked on denser ones, which removed some such gains in other wires.", "PBEsol's state has some spin, which PBEsol+SOC leaves out, so their difference needn't have the size, or even the sign, of spin–orbit coupling's own effect."]}, "run_times": ["r²SCAN relaxation of a bulk crystal, in VASP, 2 runs (8 atoms): 58 to 125 s each on 16 vCPUs (AMD EPYC).", "r²SCAN bands of a bulk crystal, in VASP (8 atoms): 304 s on 32 vCPUs (AMD EPYC).", "PBEsol relaxation of a bulk crystal, in VASP, 2 runs (8 atoms): 23 to 59 s each on 16 vCPUs (AMD EPYC, Intel Xeon).", "PBEsol bands of a bulk crystal, in VASP (8 atoms): 100 s on 32 vCPUs (AMD EPYC).", "RPBE relaxation of a bulk crystal, in VASP, 2 runs (8 atoms): 22 to 46 s each on 16 vCPUs (AMD EPYC, Intel Xeon).", "RPBE bands of a bulk crystal, in VASP (8 atoms): 127 s on 32 vCPUs (Intel Xeon).", "PBEsol bands with spin–orbit coupling of a bulk crystal, in VASP (8 atoms): 457 s on 32 vCPUs (Intel Xeon).", "PBEsol relaxation of a wire, in VASP, 2 runs (16 atoms): 489 to 518 s each on 32 vCPUs (AMD EPYC, Intel Xeon).", "r²SCAN relaxation of a wire, in VASP, 2 runs (16 atoms): 763 to 873 s each on 32 vCPUs (AMD EPYC).", "r²SCAN single point of a wire, in VASP, 5 runs (16 atoms): 248 to 1,356 s each on 32 vCPUs (AMD EPYC, Intel Xeon).", "r²SCAN bands of a wire, in VASP (16 atoms): 1,853 s on 32 vCPUs (AMD EPYC).", "r²SCAN single point of a bulk crystal, in VASP (8 atoms): 122 s on 16 vCPUs (Intel Xeon).", "PBEsol bands of a wire, in VASP (16 atoms): 845 s on 32 vCPUs (AMD EPYC).", "PBEsol single point of a wire, in VASP (16 atoms): 140 s on 32 vCPUs (AMD EPYC).", "PBEsol single point of a bulk crystal, in VASP (8 atoms): 133 s on 16 vCPUs (AMD EPYC).", "RPBE bands of a wire, in VASP (16 atoms): 1,117 s on 32 vCPUs (Intel Xeon).", "RPBE single point of a wire, in VASP (16 atoms): 152 s on 32 vCPUs (AMD EPYC).", "RPBE single point of a bulk crystal, in VASP (8 atoms): 204 s on 16 vCPUs (AMD EPYC).", "PBEsol bands with spin–orbit coupling of a wire, in VASP (16 atoms): 1,610 s on 32 vCPUs (AMD EPYC)."]}